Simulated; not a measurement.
{"formula": "Na5V3F12", "space_group": "P-62m", "property": "orbital make-up of the electronic states", "method": {"name": "r²SCAN+U (U = 1 eV on V), with Löwdin's projections of the states", "program": "our DFT code", "known_error": "In our tests on eleven compounds of Cr to Ni, VASP's U, which acts on other orbitals than our DFT code's, gave the d states 1 to 9 points more of the valence edge, in one made the lowest empty state another band's, and moved the d states' centre up by up to 0.4 eV and the anion's p down by up to 0.6 in the five where those were compared, while another choice of orbitals often changes a share by 10 to 60% of itself."}, "notes": ["Our DFT code projects the states on free atoms' orbitals, made orthogonal by Löwdin's method, and our own script averages over energy, so counts and shares are approximate.", "A shell's centre is the mean energy of the middle 80% of its filled states, over all its element's atoms, and its marks are the means around their 10% and 90% points. Its count includes its share of the bonds, so a formally empty shell has one too.", "What a shell has below the lowest energy that is counted, as in the 2s bands of N, O and F, is left out, so its count can be short.", "Energies are from the Fermi level, and states are counted down to −12 eV. A shell may have gaps between its marks, so its centre is a mean and needn't be a level. Weight in a distant band can pull a mark far out, and the centre too.", "The U lowers the filled states of the shell that it acts on and raises the empty ones, so these figures depend on its size.", "Densities of states are of both spins, and are converged to about 5%, except beside narrow peaks and in dips. Those at the Fermi level are averaged over about 0.1 eV, so beside a steep edge they take in its tail.", "The rest of the states lies in shells that aren't named, such as most elements' outer s, or in no orbital, as between the atoms. Most metals' empty p shells aren't projected on, so their neighbours' counts and shares take in part of that weight.", "The remaining notes are on the crystal's structure and ground state.", "r²SCAN+U can choose the wrong magnetic order, or give one to a crystal that really has none."], "caution": "The crystal's structure or ground state is in some doubt; see the notes after the results.", "values": {"filled_shells": {"V 3d": {"electrons_per_atom": 3.2, "centre_eV": -1.86, "lower_mark_eV": -7.1, "upper_mark_eV": -0.2}, "F 2p": {"electrons_per_atom": 5.7, "centre_eV": -6.21, "lower_mark_eV": -7.3, "upper_mark_eV": -5.3}}, "states_at_the_fermi_level_per_eV_per_atom": 0.29, "mean_states_per_eV_per_atom_in_ranges_from_the_fermi_level": {"−1.5 to 0 eV": 0.27, "−0.3 to 0 eV": 0.29, "0 to 0.3 eV": 0.17, "0 to 1.5 eV": 0.033}, "shares_at_the_fermi_level_percent": {"V 3d": 89, "F 2p": 10, "the rest": 1}, "states_at_the_fermi_level_per_eV_per_atom_of_its_element": {"V 3d": 1.75, "F 2p": 0.049}}, "structure": {"cell": {"a": 9.414, "c": 3.188}, "sites": [["Na", "2c", "1/3", "2/3", 0], ["Na", "3f", 0.2953, 0, 0], ["V", "3g", 0.6699, 0, 0.5], ["F", "3f", 0.5353, 0, 0], ["F", "3f", 0.8081, 0, 0], ["F", "6k", 0.2016, 0.4468, 0.5]], "relaxed_in": "r²SCAN+U (U = 1 eV on V)", "starting_structure": "a calculated one from the Alexandria database"}, "ground_state": {"method": "r²SCAN+U", "program": "our DFT code", "energy_above_hull_meV_per_atom": 13, "magnetic_order": "ferromagnetic", "kind_of_order_is_decided_in_this_method": false}, "notes_on_the_results": {"notes": ["Within 1.5 eV of the Fermi level the density of states, per eV and atom and averaged over about 0.1 eV, is highest (0.74) at −0.75 eV. It stays above half of that from −0.97 to −0.58 eV. Within 1.5 eV of the Fermi level it is lowest (0.000) at +1.40 eV.", "The remaining notes are on the crystal's structure and ground state.", "The magnetic order is undecided, since the lowest states are too close to rank with confidence.", "The electrons with a U may settle in several states, and this is the lowest that a search found in this cell.", "The crystal comes out as a metal with its U, which suits insulators: a U favours moments, and an order of charges or orbitals that would open a gap can be missed."]}, "run_times": {"this_property": ["Our DFT code, r²SCAN+U single point with density of states (20 atoms, 275 k-points, 1,344-point k-mesh for the density of states, spin-polarised): 2.5 min on 16 vCPUs (Intel Xeon)."]}}